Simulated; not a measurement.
{"formula": "SrGa2O4", "space_group": "P2_1", "property": "self-trapping of a carrier as a small polaron", "of": {"carrier": "electron"}, "method": {"name": "r²SCAN supercell at one k-point, searched from several distortions in PBEsol, with the carrier's self-interaction avoided by taking its energy from an orbital of the distorted, neutral cell and its forces from a run with a twentieth of it, and corrected for the cell's size", "program": "VASP 6.6.1, with our DFT code for the permittivities, and pydefect 0.10.1 for the correction", "known_error": "In 34 cases in oxides and halides, of which only three were free holes, it agreed with measurement on whether a carrier traps itself."}, "notes": ["A starting distortion around a single atom was calculated for Ga, and for no other element. A lower state may have been missed, since the starting structures covered three of the four sites of Ga.", "Only a few of the crystal's bonds and sites were distorted, so a trap elsewhere isn't ruled out.", "The remaining notes are on the crystal's structure and ground state.", "The gap in r²SCAN is typically 20 to 30% too narrow, by our tests."], "caution": "The crystal's structure or ground state is in some doubt; see the notes after the results.", "structure": {"cell": {"a": 5.316, "b": 8.984, "c": 8.496, "beta": 93.77}, "sites": [["Sr", "2a", 0.1964, 0, 0.0361], ["Sr", "2a", 0.2459, 0.008, 0.49], ["Ga", "2a", 0.1927, 0.6756, 0.3242], ["Ga", "2a", 0.2239, 0.6726, 0.7159], ["Ga", "2a", 0.2694, 0.3449, 0.2024], ["Ga", "2a", 0.2942, 0.333, 0.8094], ["O", "2a", 0.0627, 0.7931, 0.852], ["O", "2a", 0.0894, 0.4841, 0.7298], ["O", "2a", 0.0961, 0.7361, 0.5201], ["O", "2a", 0.1165, 0.1568, 0.7898], ["O", "2a", 0.3419, 0.4925, 0.3469], ["O", "2a", 0.3694, 0.4075, 0.0103], ["O", "2a", 0.3944, 0.8293, 0.2699], ["O", "2a", 0.4293, 0.1685, 0.2643]], "relaxed_in": "r²SCAN", "starting_structure": "a guess, made by putting other elements into another crystal's structure, and relaxing or resizing it with learned potentials"}, "values": {"trapping_energy_eV": 0.0}, "ground_state": {"method": "r²SCAN", "program": "our DFT code", "energy_above_hull_meV_per_atom": 7, "magnetic_order": "none"}, "notes_on_the_results": {"notes": ["The supercell has 56 atoms, and its images lie 9.7 Å apart. In that cell, at one mean-value k-point, away from Γ, VASP relaxed four starting distortions with PBEsol, in which none bound the electron, and then the likeliest of them with r²SCAN. In r²SCAN, at that k-point, the undistorted cell's lowest empty orbital is 57% on O, 35% on Ga and 8% on Sr, counting only what lies within spheres about the atoms, which would miss much of it if it is s-like.", "No self-trapped electron was found. Held on and around one Ga (one with 4 O neighbours), it costs 0.50 eV more than a free electron at the conduction-band bottom, and is on the verge of spreading out. So the trapping energy is given as 0. A large polaron, wider than the cell, isn't ruled out.", "The remaining notes are on the crystal's structure and ground state.", "The crystal lies 7 meV per atom above another structure of this formula, one from the Materials Project in space group P2_1/c."]}, "run_times": {"this_property": ["Our DFT code, r²SCAN single point (28 atoms, 24 k-points): 35 s on 4 vCPUs (Intel Xeon).", "Our DFT code, r²SCAN DFPT Γ-point phonons, permittivity and Born charges with their ground state (28 atoms, 24 k-points, further k-points of its own for the field's response): 6.7 min on 16 vCPUs (Intel Xeon).", "pydefect, finite-size charge corrections: 2 s on 4 vCPUs (Intel Xeon)."]}}